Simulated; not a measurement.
{"formula": "K2AcBiS4", "space_group": "P2/m", "property": "orbital make-up of the electronic states", "method": {"name": "r²SCAN+rVV10, with Löwdin's projections of the states", "program": "our DFT code", "known_error": "In our tests on 61 crystals, our DFT code and VASP agreed within 0.05 eV on a centre and 1 point on a share nine times in ten, but another choice of orbitals often changes a share by 10 to 60% of itself, and typically moves a centre by 0.1 eV, or by 0.3 for an early metal's d and 0.7 for a metal's p."}, "notes": ["Our DFT code projects the states on free atoms' orbitals, made orthogonal by Löwdin's method, and our own script averages over energy, so counts and shares are approximate.", "A shell's centre is the mean energy of the middle 80% of its filled states, over all its element's atoms, and its marks are the means around their 10% and 90% points. Its count includes its share of the bonds, so a formally empty shell has one too.", "Energies are from the valence-band top, and states are counted down to −12 eV, or −17 for K 3p, Bi 6s, Bi 6p, Ac 6d and S 3p. A shell may have gaps between its marks, so its centre is a mean and needn't be a level. Weight in a distant band can pull a mark far out, and the centre too.", "The shares of the highest filled and the lowest empty state are means over any states that are degenerate with them. Those within 0.3 eV can differ, since a flatter band nearby can outweigh that state.", "The rest of the states lies in shells that aren't named, such as most elements' outer s, or in no orbital, as between the atoms. Most metals' empty p shells aren't projected on, so their neighbours' counts and shares take in part of that weight.", "The d shell of Ac is wide enough to take in part of the neighbours' states, so its weight in the filled states can be too high.", "The f shell of Ac is empty in the free atom, so its count is mixed in from other states, and its weight in the filled states depends much on the projection.", "r²SCAN puts the empty f levels of Ac too low, so their share of the lowest empty states can be too high.", "These states are calculated without spin–orbit coupling, which would split Bi 6p.", "The remaining notes are on the crystal's structure and ground state.", "Without spin–orbit coupling, the gap in r²SCAN+rVV10 of a compound of Pb, Bi or Po can be far wider than the real one, as it is in PbTe and Bi₂Te₃.", "With spin–orbit coupling a gap in r²SCAN+rVV10 is usually too narrow, so it needn't be nearer the real one than the gap without."], "structure": {"cell": {"a": 7.362, "b": 4.267, "c": 7.721, "beta": 108.59}, "sites": [["K", "1a", 0, 0, 0], ["K", "1e", 0.5, 0.5, 0], ["Bi", "1f", 0, 0.5, 0.5], ["Ac", "1g", 0.5, 0, 0.5], ["S", "2m", 0.2282, 0, 0.7145], ["S", "2n", 0.2496, 0.5, 0.2815]], "relaxed_in": "r²SCAN+rVV10", "starting_structure": "a calculated one from the Alexandria database"}, "values": {"filled_shells": {"K 3p": {"electrons_per_atom": 6.0, "centre_eV": -12.72, "lower_mark_eV": -13.0, "upper_mark_eV": -12.3}, "Bi 6s": {"electrons_per_atom": 2.0, "centre_eV": -9.32, "lower_mark_eV": -12.2, "upper_mark_eV": -2.4}, "Bi 6p": {"electrons_per_atom": 2.1, "centre_eV": null, "lower_mark_eV": null, "upper_mark_eV": -2.0}, "Ac 6d": {"electrons_per_atom": 1.8, "centre_eV": null, "lower_mark_eV": null, "upper_mark_eV": -0.7}, "Ac 5f": {"electrons_per_atom": 0.5, "centre_eV": -2.34, "lower_mark_eV": -10.5, "upper_mark_eV": -0.4}, "S 3p": {"electrons_per_atom": 4.9, "centre_eV": -1.26, "lower_mark_eV": -2.9, "upper_mark_eV": -0.4}}, "shares_within_0.3_eV_of_the_valence_band_top_percent": {"S 3p": 78, "Bi 6s": 12, "Ac 6d": 5, "Ac 5f": 2, "the rest": 2}, "shares_within_0.3_eV_of_the_conduction_band_bottom_percent": {"Bi 6p": 60, "S 3p": 17, "Ac 5f": 3, "Ac 6d": 1, "the rest": 19}, "shares_of_the_highest_filled_state_percent": {"S 3p": 80, "Bi 6s": 13, "Ac 5f": 4, "the rest": 2}, "shares_of_the_lowest_empty_state_percent": {"Bi 6p": 59, "S 3p": 14, "Ac 5f": 5, "the rest": 22}}, "ground_state": {"method": "r²SCAN+rVV10", "program": "our DFT code", "energy_above_hull_meV_per_atom": 8, "magnetic_order": "none"}, "notes_on_the_results": {"notes": ["Part of Bi 6p lies far down, among the s bands, which pull its lower mark down to −10.3 eV, and can pull its centre too, which comes out at −3.39 eV, so neither is given as a value.", "Part of Ac 6d lies far down, among the s bands, which pull its lower mark down to −11.5 eV, and can pull its centre too, which comes out at −3.44 eV, so neither is given as a value.", "The highest energy at which K 3p holds most of the states is −12.26 eV, with no empty range between that and the next filled states."]}, "run_times": {"this_property": ["Our DFT code, r²SCAN+rVV10 single point with density of states (8 atoms, 96 k-points, 832-point k-mesh for the density of states): 17 s on 16 vCPUs (AMD EPYC)."]}}